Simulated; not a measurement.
{"formula": "Cs2CaEuBi2", "space_group": "P-4m2", "property": "effective masses", "method": {"name": "r²SCAN+rVV10 without spin–orbit coupling or phonons, as the bare bands' conductivity masses, averaged over each edge's carriers at 300 K", "program": "The DFT code and BoltzTraP2 26.3.1", "known_error": "We have no test on magnets or on bands as narrow as its holes', whose masses depend strongly on the functional, and whose real carriers often hop as small polarons."}, "notes": ["A carrier's mass is the harmonic mean over directions.", "The distance to the next band is the least at one k-point, among the states within 0.1 eV of the edge.", "Spin–orbit coupling splits a degenerate valence top, and can make the holes' density-of-states mass lighter.", "The moments are held in their order, which a real crystal may have lost at 300 K. Another order, even of nearly the same energy, can halve or double a heavy mass.", "Values are capped at 50 mₑ. A heavier mass is only rough, and the interpolation's noise can make it far too light.", "r²SCAN+rVV10 puts europium's filled 4f states too high, so the holes here may be theirs where a real crystal's aren't.", "The remaining notes are on the crystal's structure and ground state.", "r²SCAN can make the volume of a compound of divalent Eu 5% too small.", "r²SCAN puts europium's filled 4f states too high, so the real gap may be much wider than r²SCAN's.", "The ground state's two gaps alone don't show whether spin–orbit coupling has inverted the bands.", "With spin–orbit coupling a gap in r²SCAN+rVV10 is usually too narrow, unless the bands are inverted, so it needn't be nearer the real one than the gap without.", "r²SCAN+rVV10 can choose the wrong magnetic order, or give one to a crystal that really has none."], "caution": "Some of these results are doubtful; see the notes after them.", "values": {"electron_mass_mₑ": 0.26, "electron_masses_by_direction_mₑ": {"in the ab plane": 0.24, "along c": 0.3}, "electron_density_of_states_mass_mₑ": 0.26, "effective_density_of_conduction_states_at_300_K_per_cm3": 3.3e+18, "distance_to_the_next_conduction_band_of_its_spin_eV": 0.3, "hole_mass_mₑ": "over 50", "hole_masses_by_direction_mₑ": {"in the ab plane": "over 50", "along c": "over 50"}, "hole_density_of_states_mass_mₑ": "over 50", "distance_to_the_next_valence_band_of_its_spin_eV": 0.0}, "structure": {"cell": {"a": 5.557, "c": 8.91}, "sites": [["Cs", "2g", 0, 0.5, 0.3657], ["Ca", "1a", 0, 0, 0], ["Eu", "1b", 0.5, 0.5, 0], ["Bi", "2g", 0, 0.5, 0.8055]], "relaxed_in": "r²SCAN+rVV10", "starting_structure": "a calculated one from the Open Quantum Materials Database"}, "ground_state": {"method": "r²SCAN+rVV10", "program": "dft", "energy_above_hull_meV_per_atom": 1, "magnetic_order": "antiferromagnetic"}, "notes_on_the_results": {"notes": ["Spin–orbit coupling, which is left out, takes much of r²SCAN+rVV10's gap, so the real masses may be far from these, and even several times lighter.", "Holes: 460 mₑ in the ab plane and 430 along c, with a harmonic mean of 450. Their density-of-states mass, with all bands and valleys, is 64 mₑ. Two bands of one spin meet at the edge, to within 5 meV.", "The gap of these bands, 0.34 eV, is well under HSE06's, 1.49, so a light band's mass is probably too light.", "The magnetic cell is twice as large as the crystal's primitive cell. That folds the bands, so the next band can be the same one, brought from another wavevector."]}, "run_times": {"this_property": ["r²SCAN+rVV10 single point with band energies, 6 runs (12 atoms, 96 k-points, spin-polarised): from 15 s (bands at 18 k-points) to 2.2 min (bands at 320 k-points) on 16 vCPUs, summing to 7.0 min.", "BoltzTraP2, band interpolation and Boltzmann transport (12 atoms, 22 bands, 121 irreducible k-points): 9 s on 4 vCPUs (AMD EPYC).", "Together these used 1.9 vCPU-hours."]}}